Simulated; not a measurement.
{"formula": "Rh2HfIn", "space_group": "Fm-3m", "property": "relaxed structure and formation energy", "method": {"name": "r²SCAN", "program": "dft", "known_error": "On alloys and other crystals with few anions or none in our tests, it missed measured formation enthalpies by 0.05 eV per atom and volumes by 1.5% on average. Its competing phases and elements may have used any of our builds. Put on one zero, their energies agreed within 0.13 meV per atom in nine of ten, but about one magnetic run in fifty ended in another state."}, "notes": ["A learned potential took the relaxation's first steps, and DFT finished it. No distortion of lower symmetry was looked for, except any that an order of spins or orbitals brings, so the crystal may be unstable against one.", "The values with spin–orbit coupling rest on a further run, with no atom moved and the spins started along c. All the others leave it out.", "The hull is built from a list of measured and predicted phases of these elements, in the same method. Most of those were relaxed by a learned potential and then loosely by DFT, which in a few left the potential's cell as it was.", "In our tests the cohesive energies of 22 transition metals missed by 0.4 eV per atom on average, and a compound carries its elements' errors in proportion.", "The states at the Fermi level are averaged over about 0.1 eV.", "The formation energy is relative to fcc Rh, hcp Hf and tetragonal In.", "The relaxed crystal is itself among the listed phases, one from the Materials Project."], "caution": "Some of these results are doubtful; see the notes after them.", "structure": {"cell": {"a": 6.439}, "sites": [["Rh", "8c", 0.25, 0.25, 0.25], ["Hf", "4a", 0, 0, 0], ["In", "4b", 0.5, 0.5, 0.5]], "relaxed_in": "r²SCAN", "before_relaxation": {"source": "a calculated one from the Materials Project", "space_group": "Fm-3m", "cell": {"a": 6.436}, "sites": [["Rh", "8c", 0.25, 0.25, 0.25], ["Hf", "4a", 0, 0, 0], ["In", "4b", 0.5, 0.5, 0.5]]}}, "values": {"formation_energy_eV_per_atom": -0.847, "energy_above_hull_meV_per_atom": 23, "cohesive_energy_eV_per_atom": 5.76, "band_gap_eV": 0.0, "states_at_fermi_level_per_eV_per_atom": 0.67, "unenhanced_sommerfeld_coefficient_mJ_per_K2_per_mol_of_atoms": 1.57, "density_g_per_cm3": 12.42, "volume_Å3_per_atom": 16.69, "magnetic_order": "ferromagnetic", "kind_of_order_is_decided_in_this_method": false, "net_moment_μB_per_formula_unit": 0.46, "formation_energy_with_spin_orbit_eV_per_atom": -0.851, "band_gap_with_spin_orbit_eV": 0.0, "states_at_fermi_level_with_spin_orbit_per_eV_per_atom": 0.75, "dimensions_of_bonding": 3, "is_polar": false, "nearest_neighbours_Å": {"Rh–Hf": 2.79, "Rh–In": 2.79}, "neighbours": {"Rh": "4 In at 2.79 Å, 4 Hf at 2.79 Å and 6 Rh at 3.22 Å", "Hf": "8 Rh at 2.79 Å and 6 In at 3.22 Å", "In": "8 Rh at 2.79 Å and 6 Hf at 3.22 Å"}, "lowest_mixture_of_other_formulas": [{"formula": "Hf2Rh3In2", "space_group": "R-3m", "share_of_atoms": 0.5, "formation_energy_eV_per_atom": -0.807, "structure_is_from": "Alexandria"}, {"formula": "Hf2Rh5In", "space_group": "Pbam", "share_of_atoms": 0.286, "formation_energy_eV_per_atom": -0.859, "structure_is_by_analogy": true}, {"formula": "HfRh3In2", "space_group": "Cmmm", "share_of_atoms": 0.214, "formation_energy_eV_per_atom": -0.741, "structure_is_from": "Alexandria"}], "energy_above_that_mixture_meV_per_atom": -40}, "notes_on_the_results": {"notes": ["The crystal lies 23 meV per atom above another structure of this formula, one from OQMD in space group I4/mmm. That structure has a formation energy of −0.871 eV per atom and 16.6 Å³ per atom, and is listed with 4 atoms in its primitive cell. On its own mesh of k-points, that structure's gap is zero in r²SCAN.", "The magnetic order is undecided, since the lowest states are too close to rank with confidence. DFT often gives a metal weak moments that the real one lacks, so this one's may not be real."]}, "run_times": {"relaxation_and_ground_state": ["The learned potential PET-MAD, first guess at the structure, which DFT may not use (4 atoms): 13 s on 4 vCPUs (AMD EPYC).", "r²SCAN single point, 19 runs: from 4 s (4 atoms, 5×5×5 k-mesh, spin-polarised) to 19 s (8 atoms, 432 k-points, spin-polarised, light settings) on 4 vCPUs (AMD EPYC), summing to 3.0 min.", "r²SCAN relaxation, 3 runs (4 atoms): from 4 s (8×8×8 k-mesh, 4 steps) to 16 s (15×15×15 k-mesh, 5 steps) on 4 vCPUs (AMD EPYC), summing to 32 s.", "r²SCAN relaxation, 2 runs (4 atoms, 15×15×15 k-mesh, spin-polarised): 9 s (2 steps) and 14 s (5 steps) on 16 vCPUs.", "r²SCAN single point with band energies (4 atoms, 15×15×15 k-mesh, bands at 132 k-points, spin-polarised): 17 s on 4 vCPUs (AMD EPYC).", "r²SCAN single point with density of states (4 atoms, 13×13×13 k-mesh, spin-polarised): 14 s on 4 vCPUs (AMD EPYC).", "r²SCAN+SOC single point with density of states (4 atoms, 13×13×13 k-mesh): 27 s on 16 vCPUs (AMD EPYC).", "Together these used 30 vCPU-minutes."]}}